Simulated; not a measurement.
{"formula": "Cs2Li2US4", "space_group": "C2/m", "property": "relaxed structure and formation energy", "method": {"name": "r²SCAN+rVV10", "program": "dft", "known_error": "On compounds of Pa to Cm in our tests, with or without rVV10, it missed over 50 measured formation enthalpies by 0.07 to 0.08 eV per atom and 147 volumes by 2.2% on average. Its competing phases and elements may have used any of our builds. Put on one zero, their energies agreed within 0.13 meV per atom in nine of ten, but about one magnetic run in fifty ended in another state."}, "notes": ["A learned potential took the relaxation's first steps, and DFT finished it. No distortion of lower symmetry was looked for, except any that an order of spins or orbitals brings, so the crystal may be unstable against one.", "In our tests the cohesive energies of Th to Cm missed by up to 1 eV per atom.", "A label such as S1 counts that element's sites, in the structure's order.", "The formation energy is relative to bcc Cs, bcc Li, α-U and orthorhombic S₈.", "A partly filled 5f shell has several states in r²SCAN, and a calculation can end in one that is up to 0.1 eV per atom above the lowest, with another gap and another ranking of the magnetic orders.", "The moments on uranium are the spins alone, without the orbital moment, which opposes the spin and is usually as large or larger. The real moments on uranium, and their order, may be quite different, or they may vanish.", "Uranium has no stable isotope, so this crystal is radioactive.", "r²SCAN+rVV10 can choose the wrong magnetic order, or give one to a crystal that really has none."], "caution": "Some of these results are doubtful; see the notes after them.", "structure": {"cell": {"a": 15.004, "b": 4.16, "c": 7.898, "beta": 108.65}, "sites": [["Cs", "4i", 0.14, 0, 0.5623], ["Li", "4i", 0.3194, 0, 0.0152], ["U", "2a", 0, 0, 0], ["S", "4i", 0.189, 0, 0.1448], ["S", "4i", 0.4818, 0, 0.2166]], "relaxed_in": "r²SCAN+rVV10", "before_relaxation": {"source": "a calculated one from the Alexandria database", "space_group": "C2/m", "cell": {"a": 15.169, "b": 4.177, "c": 8.017, "beta": 108.83}, "sites": [["Cs", "4i", 0.1396, 0, 0.5653], ["Li", "4i", 0.32, 0, 0.0145], ["U", "2a", 0, 0, 0], ["S", "4i", 0.188, 0, 0.1437], ["S", "4i", 0.4822, 0, 0.2117]]}}, "values": {"formation_energy_eV_per_atom": -1.689, "cohesive_energy_eV_per_atom": 4.26, "band_gap_eV": 0.81, "gap_is_direct": false, "least_direct_gap_eV": 0.94, "density_g_per_cm3": 4.59, "volume_Å3_per_atom": 25.95, "magnetic_order": "ferromagnetic", "kind_of_order_is_decided_in_this_method": false, "net_moment_μB_per_formula_unit": 2.0, "dimensions_of_bonding": 3, "is_polar": false, "nearest_neighbours_Å": {"Li–S": 2.42, "U–S": 2.7, "Cs–S": 3.53}, "neighbours": {"Cs": "7 S at 3.53 to 3.64 Å", "Li": "4 S (2 at 2.42, 1 at 2.45 and 1 at 2.48 Å) [LiS₄ tetrahedron, angles 102 to 119°]", "U": "6 S (2 at 2.70 and 4 at 2.76 Å) [US₆ octahedron, angles 82 to 98°]", "S1": "3 Li (2 at 2.42 and 1 at 2.48 Å), 1 U at 2.70 Å and 3 Cs (2 at 3.53 and 1 at 3.60 Å)", "S2": "1 Li at 2.45 Å, 2 U at 2.76 Å and 4 Cs (2 at 3.57 and 2 at 3.64 Å)"}, "shortest_distances_of_other_pairs_Å": {"Li–Li": 2.9, "Li–U": 3.45, "Cs–Li": 3.73, "Cs–Cs": 4.0}}, "notes_on_the_results": {"notes": ["Through its 4 S, Li shares edges with 2 Li and 2 U, and corners with 2 Li (Li–S–Li 119°) and 1 U. Through its 6 S, U shares edges with 4 Li and 2 U, and corners with 2 Li. That count leaves out Cs.", "No energy above the hull was calculated in this method.", "The magnetic order is undecided, since the lowest states are too close to rank with confidence.", "The band gap is indirect, from Γ to a point near k = (0.94, 0.45, −0.07). Both edges of the gap belong to the majority spin. The least direct gap within one spin lies at a point near k = (0.07, 0.53, 0.07). r²SCAN puts the filled 5f levels of uranium too high and the empty ones too low, so the real gap may be much wider than r²SCAN's. Here k is in the reciprocal axes of the conventional cell.", "The gap can differ in other magnetic orders that lie close in energy.", "The ground state has less symmetry than the structure that is given, so an edge may lie at only some of the k-points that this structure makes equivalent.", "The f electrons can settle in several states here, and a plain start needn't reach the lowest. So after a first relaxation and search of the magnetic orders, the DFT code searched for it, on coarse settings and with no symmetry imposed. The r²SCAN+rVV10 structure and order were then found again, starting from that search's orbitals, which have less symmetry than the structure that is given, as the final ones may. A lower state may still exist, as in a larger cell. Each search of the orbitals was also tried with a negligible U, of 10⁻⁶ eV, which can change where it ends. The crystal isn't compared with competing phases, since their orbitals weren't searched in that way. The ground state wasn't run with spin–orbit coupling."]}, "run_times": {"relaxation_and_ground_state": ["The learned potential PET-OMat, first guess at the structure, which DFT may not use (9 atoms): 9 s on 4 vCPUs (AMD EPYC).", "r²SCAN+rVV10 single point, 3 runs (9 atoms): from 15 s (80 k-points, light settings) to 25 s (80 k-points, spin-polarised, light settings) on 4 vCPUs (Intel Xeon), summing to 63 s.", "r²SCAN+rVV10 single point, 20 runs (spin-polarised): from 5 s (9 atoms, 98 k-points, light settings) to 85 s (36 atoms, 40 k-points, light settings) on 16 vCPUs, summing to 7.5 min.", "r²SCAN+rVV10 relaxation, 5 runs (spin-polarised): from 2.3 min (9 atoms, 200 k-points, 6 steps) to 19 min (18 atoms, 100 k-points, 2 steps) on 16 vCPUs, summing to 43 min.", "r²SCAN+rVV10 relaxation (9 atoms, 96 k-points, spin-polarised, 8 steps): 10 min on 4 vCPUs (Intel Xeon).", "r²SCAN+rVV10 search for the lowest filling of the orbitals, 6 runs (spin-polarised, light settings): from 18 s (9 atoms, 12 k-points) to 4.7 min (36 atoms, 8 k-points) on 4 vCPUs (Intel Xeon), summing to 9.3 min.", "r²SCAN+rVV10 single point, 24 runs: from 30 s (9 atoms, 96 k-points, light settings) to 51 min (36 atoms, 28 k-points, spin-polarised) on 4 vCPUs (Intel Xeon), summing to 1.9 h.", "r²SCAN+rVV10 single point (36 atoms, 32 k-points, spin-polarised, light settings): 5.9 min on 16 vCPUs (Intel Xeon).", "r²SCAN+rVV10 single point with band energies (9 atoms, 200 k-points, bands at 289 k-points, spin-polarised): 4.0 min on 16 vCPUs (Intel Xeon).", "r²SCAN+rVV10 single point with band energies, 2 runs (9 atoms, 200 k-points, spin-polarised): 5.5 min (bands at 37 k-points) and 5.9 min (bands at 15 k-points) on 4 vCPUs (Intel Xeon).", "Together these used 26 vCPU-hours."]}}